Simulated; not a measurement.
{"formula": "CaBiVO5", "space_group": "Pbca", "property": "refractive index and optical absorption", "method": {"name": "r²SCAN by independent particles, moved to HSE06's gap, without excitons, local fields, phonons or spin–orbit coupling", "program": "dft", "known_error": "In our tests on 54 crystals with direct gaps over 1.2 eV, it missed the refractive index measured below the gap by 3% on average, while Abbe numbers were about a quarter too high, and absorption near the edge was often only half the measured."}, "notes": ["If p, d or f levels of Bi form a band edge, spin–orbit coupling mixes them, which can brighten a weak or forbidden transition, though not one that parity forbids.", "The onsets share the error of HSE06's gap. In our tests on 35 oxides of early transition metals to which it gave over 4 eV, HSE06's gap was always wider than the measured one, mostly an edge of absorption, by 1.0 eV on average.", "Coordinates of k are in the reciprocal axes of the conventional cell.", "The remaining notes are on the crystal's structure and ground state.", "With spin–orbit coupling a gap in r²SCAN is usually too narrow, so it needn't be nearer the real one than the gap without."], "caution": "Some of these results are doubtful; see the notes after them.", "structure": {"cell": {"a": 5.442, "b": 15.605, "c": 11.184}, "sites": [["Ca", "8c", 0.0059, 0.0527, 0.1408], ["Bi", "8c", 0.044, 0.7326, 0.1526], ["V", "8c", 0.0125, 0.0979, 0.5964], ["O", "8c", 0.0544, 0.1944, 0.6737], ["O", "8c", 0.1246, 0.5237, 0.8172], ["O", "8c", 0.1707, 0.623, 0.0254], ["O", "8c", 0.2057, 0.5669, 0.5476], ["O", "8c", 0.2445, 0.1555, 0.2682]], "relaxed_in": "r²SCAN", "starting_structure": "a measured one from the Crystallography Open Database"}, "values": {"refractive_index_at_long_wavelengths": 2.07, "electronic_permittivity": 4.27, "refractive_index_at_589_nm": 2.13, "refractive_index_at_589_nm_by_polarisation": {"along a": 2.12, "along b": 2.14, "along c": 2.12}, "birefringence_at_long_wavelengths": 0.014, "birefringence_at_589_nm": 0.017, "abbe_number": 24, "onset_of_direct_absorption_at_1_per_μm_eV": 4.68, "onset_above_band_gap_eV": 0.06, "onset_of_direct_absorption_at_10_per_μm_eV": 4.73, "direct_absorption_at_589_nm_per_μm": 0, "efficiency_of_an_ideal_solar_cell_0.5_μm_thick_by_direct_absorption_percent": 0.0}, "ground_state": {"method": "r²SCAN", "program": "dft", "energy_above_hull_meV_per_atom": 0, "magnetic_order": "none"}, "notes_on_the_results": {"notes": ["Every transition is moved up by 0.99 eV, which makes the least direct gap 4.68 eV, as in HSE06. The band gap in HSE06 is 4.62 eV, and without phonons nothing is absorbed between the two.", "The transition across r²SCAN's least direct gap, at a point near k = (0.13, 0, 0), is weak: its Kane energy 2|p|²/m is 0.03 eV, as a mean over polarisations (0.09 along a, 0.00 along b and 0.00 along c). That is summed over the 2 transitions within about 0.03 eV of the lowest. The first transition at that point whose mean Kane energy is 1 eV or more lies 0.34 eV higher. But absorption is strong just above that gap, so the transition across the least direct gap doesn't describe the edge.", "The polarisations' onsets lie close together: their spread, from where one reaches 1 per μm to where all do, is 0.02 eV.", "Up to 12 eV, the mean ε₂, smoothed by 0.1 eV, has peaks of 4.3 at 5.0 eV and 7.2 at 8.0 eV.", "Spin–orbit coupling, which is left out, narrows the least direct gap by 0.25 eV, and may move the onsets by as much.", "The remaining notes are on the crystal's structure and ground state.", "Learned potentials relaxed some other structures of this formula and put them higher, and DFT didn't calculate them, so one may still be lower.", "The ground state's band edges weren't searched for again with spin–orbit coupling, so its gap with that may be too wide.", "Without spin–orbit coupling, a wide gap in r²SCAN of an oxide of Bi is typically within about 10% of the measured edge of absorption."]}, "run_times": {"this_property": ["HSE06 single point with band energies (64 atoms, 6 k-points, bands at 8 k-points): 91 s on 32 vCPUs (AMD EPYC).", "r²SCAN single point with independent-particle optics, 2 runs (64 atoms, 20 k-points): 59 s (1 k-point for the optics, 192 empty bands) and 33 min (278 empty bands, k·p interpolation between the k-points) on 16 vCPUs (AMD EPYC).", "Together these used 9.8 vCPU-hours."]}}